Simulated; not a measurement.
{"formula": "Be3Mn4Ge3O12S", "space_group": "P-43n", "property": "magnetic ground state among collinear orders", "method": {"name": "r²SCAN+U (U = 1.7 eV on Mn)", "program": "dft", "known_error": "On oxides and halides with a U in our tests, it told rightly whether a magnet has a net moment or is an antiferromagnet in 158 of 184, missed measured ordered moments by 0.3 μB on average, and gave an order to 10 of 11 that really have none. Its competing phases and elements may have used any of our builds. Put on one zero, their energies agreed within 0.13 meV per atom in nine of ten, but about one magnetic run in fifty ended in another state."}, "notes": ["The moments are spins alone, and a site's is that within a sphere whose radius is about 0.4 of its atom's shortest bond.", "In our tests on oxides, the gap in r²SCAN with a U missed measured ones by 0.5 eV on average, and was about as often too wide as too narrow."], "caution": "Some of these results are doubtful; see the notes after them.", "structure": {"cell": {"a": 8.458}, "sites": [["Be", "6c", 0.25, 0.5, 0], ["Mn", "8e", 0.1676, 0.1676, 0.1676], ["Ge", "6d", 0.25, 0, 0.5], ["O", "24i", 0.0916, 0.3545, 0.6346], ["S", "2a", 0, 0, 0]], "relaxed_in": "r²SCAN+U (U = 1.7 eV on Mn)", "starting_structure": "a calculated one from the Materials Project"}, "values": {"magnetic_order": "antiferromagnetic", "kind_of_order_is_decided_in_this_method": true, "net_moment_μB_per_formula_unit": 0.0, "site_moments_μB": {"Mn": [4.09, -4.09], "O": [0.03, -0.03]}, "list_of_orders": [{"order": "spins opposed in 2/3 of the Mn–Mn pairs at 4.01 Å, half at 4.67 Å and 2/3 at 6.30 Å", "energy_meV_per_magnetic_atom": -16.7}, {"order": "the ground state's order (spins opposed in 2/3 of the Mn–Mn pairs at 4.01 Å, 1/3 at 4.67 Å and 2/3 at 6.30 Å)", "energy_meV_per_magnetic_atom": -16.7}, {"order": "spins opposed in 2/3 of the Mn–Mn pairs at 4.01 Å, 1/3 at 4.67 Å and 1/3 at 6.30 Å", "energy_meV_per_magnetic_atom": -16.7}, {"order": "spins opposed in 2/3 of the Mn–Mn pairs at 4.01 Å, 2/3 at 4.67 Å and 2/3 at 6.30 Å", "energy_meV_per_magnetic_atom": -16.7}, {"order": "parallel spins", "energy_meV_per_magnetic_atom": 0}]}, "ground_state": {"method": "r²SCAN+U", "program": "dft", "energy_above_hull_meV_per_atom": 0}, "notes_on_the_results": {"notes": ["By their coarse meshes of k-points, the list's energies can be several meV off.", "Spins are opposed in 2/3 of the Mn–Mn pairs at 4.01 Å and in 1/3 at 4.67 Å. The spins form (100) layers 1.4 to 2.8 Å apart, two up and two down.", "This is the lowest state found from 22 collinear starts. The list's distances and energies, per Mn, are from rougher runs with fewer k-points, on the structure relaxed from parallel spins. With the full k-points, and relaxed only where that promised a gain, this state lies 16.7 meV per Mn below parallel spins. Relaxing this order promised next to no gain, so its structure is the one to which the parallel start relaxed. The list leaves out further states, from −16.6 up."]}}